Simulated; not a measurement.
{"material": "amorphous Zr₀.₆Tm₀.₄O₁.₈ on InP", "family": "amorphous insulators on silicon, germanium and other cubic channels", "design": {"channel": "InP", "host": "Zr", "guest": "Tm", "share": 0.4, "nitrogen": 0}, "what": "one periodic stack of amorphous Zr₀.₆Tm₀.₄O₁.₈ and InP(001), with two interfaces", "formula": "In48Tm20Zr30O102P40", "method": "A stack is periodic, with two abrupt interfaces on InP(001), and has no native oxide, interlayer, hydrogen or fixed charge. Both of the channel's faces end in In. The insulator has just enough extra anions to take the electrons of the faces' cut bonds. The insulator was melted and quenched between the faces by the learned potential PET-MAD, with every mass set to 25 u, under restraints that keep the channel whole, its back bonds free of anions, the anions apart and the film unpolarised. Then r²SCAN relaxed it for up to about eight steps at one k-point, with the channel's inner planes held, and lined up the two sides by the potentials at their atoms. The insulator's edges are medians over 6 cells of the glass alone, which PET-MAD quenched and r²SCAN relaxed. They are from PBE0 with 1/ε∞ of exact exchange, in one snapshot of PET-MAD's zero-point and 300 K vibrations. The channel's edges are HSE06's at r²SCAN's lattice, with the valence edge raised as spin–orbit coupling raises r²SCAN's. The code is our DFT code, but for the channel's lattice and spin–orbit shift and the glass's ε∞, which are VASP's.", "check_against_measurements": {"summary": "This method failed its check, against internal photoemission from one group on 12 channels and photoemission from seven groups on silicon. Between channels, a change in the insulator's conduction edge over the channel's valence edge was 0.68 eV off (root mean square), where 0.5 was allowed and predicting no change gives 0.70. A change of insulator was 0.69 eV off for electrons, against 0.64, and 0.87 for holes, against 0.92. Without silica, both were about twice as far off as predicting no change. Against internal photoemission, the conduction edges of insulators other than silica lay 0.5 eV too low on silicon, on average, and 0.5 eV too high on germanium. Barriers for holes were 0.7 eV too high on average, and Al₂O₃'s and HfO₂'s on silicon 0.9 to 2.3 eV too high. Nine of the alloy channels weren't compared, SiGe among them. The channel's gap, which the barrier for electrons subtracts, is unchecked, as are the density, the permittivity and the bonds.", "properties": {}}, "known_limit": "Where our DFT code holds a lanthanide's 4f shell in the core, it uses pslibrary's PAW files with an added f projector. That projector was set by agreement with VASP, so a repeat in VASP isn't wholly independent.", "caveats": ["The potential feels no long-range field, and it sets where the ions near the interface end up, and so the interface's dipole. Melting eight pairs again in r²SCAN moved their mean barriers by up to 0.7 eV, and the standard errors leave that out.", "A stack has a gap if r²SCAN gives it over 0.3 eV at its one k-point. The others are averaged in, and the mean is unsound if they are the majority.", "The learned potential treated Tm as Lu. DFT has Tm with its 4f shell in the core, so the edges leave out any 4f levels.", "By our own rule, a cell is partly crystallised if its cations' strongest Bragg peak is over half a perfect crystal's. Glassy ones have 0.15 to 0.4 of it, and some lie between.", "The hybrid's gaps of these glasses can miss those of real films by about 2 eV either way. Silica's is 9.9 eV against a measured 8.9 (Afanas'ev and Stesmans, 2000)."], "this_stack": {"electron_barrier_ev": 2.33, "hole_barrier_ev": 2.276, "r2scan_gap_at_one_k_point_ev": 1.488}, "mean_of_all_stacks": {"electron_barrier_ev": 2.304, "hole_barrier_ev": 2.303, "percent_with_a_gap": 100.0}, "partly_crystallised": false, "strongest_bragg_peak_of_the_cations": 0.244, "mean_atom_of_the_channel_faces": {"bonds_to_insulator_anions": 2.438, "bonds_to_insulator_cations": 0.062, "bonds_along_the_face": 0.0, "share_with_under_four_bonds": 0.062}, "largest_force_left_ev_angstrom": 0.121, "quench_ps": 13.8, "structure_from_learned_potential": {"lattice_angstrom": [[11.81, 0.0, 0.0], [0.0, 11.81, 0.0], [0.0, 0.0, 32.026]], "sites_fractional": [["In", 0.9769, 0.9641, 0.4589], ["In", 0.2768, 0.2634, 0.475], ["In", 0.0421, 0.5099, 0.4615], ["In", 0.2586, 0.7481, 0.4666], ["In", 0.4826, 0.9903, 0.4587], ["In", 0.7393, 0.1773, 0.48], ["In", 0.5244, 0.4762, 0.4571], ["In", 0.7535, 0.7656, 0.4525], ["P", 0.1372, 0.3629, 0.4184], ["P", 0.3693, 0.1338, 0.4168], ["P", 0.1259, 0.8614, 0.4153], ["P", 0.388, 0.6217, 0.4196], ["P", 0.644, 0.3445, 0.4167], ["P", 0.8729, 0.1192, 0.4194], ["P", 0.6159, 0.8785, 0.4092], ["P", 0.8805, 0.618, 0.4177], ["In", 0.9982, 0.249, 0.3711], ["In", 0.2474, 0.0002, 0.3708], ["In", 0.9976, 0.746, 0.3679], ["In", 0.2544, 0.5009, 0.371], ["In", 0.5002, 0.249, 0.3693], ["In", 0.7496, 0.0035, 0.3682], ["In", 0.4959, 0.7455, 0.3675], ["In", 0.7475, 0.4921, 0.3707], ["P", 0.125, 0.125, 0.3227], ["P", 0.375, 0.375, 0.3227], ["P", 0.125, 0.625, 0.3227], ["P", 0.375, 0.875, 0.3227], ["P", 0.625, 0.125, 0.3227], ["P", 0.875, 0.375, 0.3227], ["P", 0.625, 0.625, 0.3227], ["P", 0.875, 0.875, 0.3227], ["In", 0.0, 0.0, 0.2766], ["In", 0.25, 0.25, 0.2766], ["In", 0.0, 0.5, 0.2766], ["In", 0.25, 0.75, 0.2766], ["In", 0.5, 0.0, 0.2766], ["In", 0.75, 0.25, 0.2766], ["In", 0.5, 0.5, 0.2766], ["In", 0.75, 0.75, 0.2766], ["P", 0.125, 0.375, 0.2305], ["P", 0.375, 0.125, 0.2305], ["P", 0.125, 0.875, 0.2305], ["P", 0.375, 0.625, 0.2305], ["P", 0.625, 0.375, 0.2305], ["P", 0.875, 0.125, 0.2305], ["P", 0.625, 0.875, 0.2305], ["P", 0.875, 0.625, 0.2305], ["In", 0.0, 0.25, 0.1844], ["In", 0.25, 0.0, 0.1844], ["In", 0.0, 0.75, 0.1844], ["In", 0.25, 0.5, 0.1844], ["In", 0.5, 0.25, 0.1844], ["In", 0.75, 0.0, 0.1844], ["In", 0.5, 0.75, 0.1844], ["In", 0.75, 0.5, 0.1844], ["P", 0.125, 0.125, 0.1383], ["P", 0.375, 0.375, 0.1383], ["P", 0.125, 0.625, 0.1383], ["P", 0.375, 0.875, 0.1383], ["P", 0.625, 0.125, 0.1383], ["P", 0.875, 0.375, 0.1383], ["P", 0.625, 0.625, 0.1383], ["P", 0.875, 0.875, 0.1383], ["In", 0.9991, 0.0043, 0.0938], ["In", 0.2505, 0.2567, 0.0898], ["In", 0.0088, 0.4933, 0.0918], ["In", 0.2565, 0.7491, 0.0903], ["In", 0.4943, 0.0026, 0.0928], ["In", 0.7481, 0.2528, 0.0937], ["In", 0.4943, 0.5013, 0.0896], ["In", 0.7476, 0.7521, 0.0948], ["P", 0.1389, 0.389, 0.0392], ["P", 0.3691, 0.1245, 0.0424], ["P", 0.1384, 0.893, 0.0486], ["P", 0.3844, 0.6326, 0.0374], ["P", 0.6288, 0.3782, 0.0435], ["P", 0.869, 0.1256, 0.0499], ["P", 0.6261, 0.8797, 0.0501], ["P", 0.8749, 0.6222, 0.0524], ["In", 0.9946, 0.2525, 0.0057], ["In", 0.2298, 0.0217, 0.9897], ["In", 0.9934, 0.767, 0.0169], ["In", 0.2251, 0.5586, 0.9874], ["In", 0.5349, 0.2152, 0.0056], ["In", 0.7577, 0.9875, 0.9996], ["In", 0.5495, 0.7405, 0.996], ["In", 0.7632, 0.5079, 0.9998], ["O", 0.8821, 0.8598, 0.9787], ["O", 0.8125, 0.9213, 0.59], ["O", 0.2565, 0.9324, 0.742], ["O", 0.8171, 0.2669, 0.7515], ["O", 0.8099, 0.1906, 0.6386], ["O", 0.2133, 0.6937, 0.7477], ["O", 0.9368, 0.3238, 0.8153], ["O", 0.7198, 0.4311, 0.9428], ["O", 0.3647, 0.0246, 0.9438], ["O", 0.721, 0.7112, 0.7345], ["Zr", 0.7658, 0.3613, 0.8032], ["Zr", 0.9626, 0.1771, 0.8466], ["O", 0.2995, 0.1465, 0.6295], ["O", 0.5981, 0.2778, 0.8947], ["Zr", 0.9115, 0.0363, 0.6789], ["O", 0.6489, 0.5369, 0.5022], ["O", 0.7438, 0.3215, 0.5192], ["O", 0.2946, 0.8941, 0.5811], ["Zr", 0.2251, 0.9869, 0.6301], ["Tm", 0.4582, 0.3193, 0.7386], ["Tm", 0.4661, 0.5299, 0.8125], ["O", 0.8421, 0.0896, 0.955], ["O", 0.4847, 0.8641, 0.7868], ["O", 0.9008, 0.742, 0.8058], ["O", 0.1081, 0.4056, 0.7341], ["O", 0.3535, 0.1815, 0.7613], ["O", 0.3688, 0.8959, 0.6569], ["O", 0.571, 0.14, 0.6067], ["Zr", 0.5963, 0.8858, 0.8356], ["O", 0.7903, 0.4676, 0.8624], ["O", 0.2093, 0.3505, 0.8529], ["Tm", 0.4156, 0.7729, 0.6069], ["Zr", 0.5884, 0.6635, 0.5429], ["O", 0.8707, 0.6197, 0.9189], ["O", 0.1552, 0.8348, 0.6645], ["Tm", 0.8673, 0.8182, 0.7466], ["O", 0.8329, 0.4038, 0.5912], ["O", 0.5541, 0.0656, 0.8077], ["O", 0.1515, 0.795, 0.5201], ["Zr", 0.2367, 0.4927, 0.6381], ["O", 0.0804, 0.1175, 0.9745], ["O", 0.9526, 0.5463, 0.5185], ["O", 0.9895, 0.7237, 0.5922], ["O", 0.6482, 0.4828, 0.6953], ["O", 0.8712, 0.858, 0.6776], ["O", 0.8801, 0.2633, 0.8993], ["Tm", 0.7229, 0.2734, 0.6943], ["Zr", 0.0972, 0.5679, 0.7369], ["O", 0.6072, 0.4176, 0.8281], ["O", 0.8406, 0.8846, 0.4888], ["Zr", 0.6273, 0.4483, 0.8913], ["O", 0.0774, 0.887, 0.814], ["O", 0.8312, 0.5055, 0.7753], ["O", 0.7343, 0.2046, 0.8367], ["O", 0.5008, 0.0017, 0.7211], ["Zr", 0.1798, 0.509, 0.8654], ["O", 0.3389, 0.6488, 0.6518], ["O", 0.9997, 0.2174, 0.5862], ["O", 0.0898, 0.0946, 0.8816], ["O", 0.8, 0.1036, 0.5397], ["Zr", 0.2984, 0.4829, 0.5366], ["Tm", 0.5826, 0.8333, 0.7291], ["O", 0.9113, 0.0651, 0.8026], ["O", 0.7391, 0.0818, 0.7068], ["O", 0.0267, 0.0089, 0.6372], ["Zr", 0.7375, 0.1509, 0.9072], ["O", 0.9643, 0.85, 0.9036], ["O", 0.99, 0.9758, 0.732], ["O", 0.1222, 0.5853, 0.6726], ["O", 0.4116, 0.3427, 0.8096], ["O", 0.4584, 0.7833, 0.942], ["O", 0.5401, 0.235, 0.6861], ["O", 0.3891, 0.1645, 0.8597], ["O", 0.3966, 0.4009, 0.4931], ["Zr", 0.7942, 0.568, 0.7168], ["O", 0.7388, 0.8204, 0.8735], ["Zr", 0.5398, 0.2296, 0.8344], ["Tm", 0.1874, 0.2362, 0.5787], ["Tm", 0.7163, 0.2287, 0.5822], ["O", 0.1208, 0.3657, 0.6309], ["O", 0.1854, 0.5832, 0.4947], ["Tm", 0.8888, 0.8952, 0.8407], ["O", 0.1882, 0.3556, 0.5252], ["O", 0.9184, 0.3986, 0.9793], ["O", 0.4526, 0.9046, 0.8752], ["Tm", 0.73, 0.0996, 0.7767], ["Zr", 0.7966, 0.4757, 0.534], ["O", 0.6124, 0.1104, 0.9633], ["O", 0.6598, 0.8808, 0.9556], ["Zr", 0.7129, 0.5005, 0.63], ["O", 0.0539, 0.0093, 0.5132], ["Zr", 0.7942, 0.7652, 0.9307], ["O", 0.3777, 0.4251, 0.6728], ["O", 0.4518, 0.7215, 0.7147], ["O", 0.1085, 0.1757, 0.7926], ["O", 0.729, 0.5976, 0.574], ["Zr", 0.9565, 0.3071, 0.6367], ["O", 0.1515, 0.0515, 0.5787], ["O", 0.8425, 0.4118, 0.6745], ["O", 0.3123, 0.6104, 0.8372], ["O", 0.0236, 0.4693, 0.8834], ["O", 0.5342, 0.7144, 0.8427], ["Zr", 0.2762, 0.2249, 0.8185], ["Zr", 0.479, 0.5687, 0.6867], ["Tm", 0.7093, 0.9354, 0.535], ["O", 0.1928, 0.5739, 0.5814], ["O", 0.256, 0.8054, 0.8771], ["Zr", 0.4134, 0.7108, 0.8859], ["Tm", 0.1821, 0.734, 0.814], ["Zr", 0.9932, 0.0198, 0.9286], ["O", 0.2418, 0.5887, 0.9209], ["O", 0.6283, 0.8777, 0.6669], ["Tm", 0.9583, 0.0409, 0.5715], ["O", 0.1513, 0.9259, 0.9371], ["O", 0.9535, 0.6602, 0.7236], ["Tm", 0.4536, 0.2741, 0.6273], ["Tm", 0.0025, 0.732, 0.6571], ["O", 0.6393, 0.7777, 0.5023], ["O", 0.1011, 0.6848, 0.9743], ["O", 0.2765, 0.1353, 0.5202], ["O", 0.9832, 0.2032, 0.6893], ["O", 0.348, 0.899, 0.4876], ["Zr", 0.2216, 0.9716, 0.5278], ["Zr", 0.1177, 0.0043, 0.775], ["O", 0.6316, 0.0263, 0.8849], ["O", 0.4677, 0.5023, 0.7481], ["O", 0.0961, 0.562, 0.8031], ["O", 0.6111, 0.264, 0.7712], ["O", 0.3295, 0.3883, 0.5904], ["Zr", 0.524, 0.9632, 0.9303], ["O", 0.4884, 0.5426, 0.8907], ["O", 0.6904, 0.6582, 0.9715], ["O", 0.2652, 0.0321, 0.8161], ["Tm", 0.0017, 0.2768, 0.7509], ["O", 0.0777, 0.6752, 0.8655], ["Tm", 0.5852, 0.0504, 0.6656], ["Zr", 0.1185, 0.7594, 0.9167], ["Tm", 0.2754, 0.9948, 0.8834], ["O", 0.5877, 0.807, 0.5811], ["Zr", 0.8897, 0.4315, 0.9178], ["Zr", 0.2888, 0.7916, 0.6995], ["Zr", 0.0775, 0.6624, 0.5475], ["Tm", 0.737, 0.793, 0.6278], ["O", 0.6108, 0.0576, 0.4961], ["O", 0.8708, 0.0502, 0.8807], ["O", 0.6131, 0.368, 0.6138], ["O", 0.4229, 0.6302, 0.5515], ["O", 0.5743, 0.6184, 0.6359], ["O", 0.7299, 0.912, 0.7887], ["Tm", 0.9274, 0.5839, 0.8341], ["O", 0.8156, 0.6345, 0.6557], ["Zr", 0.406, 0.0128, 0.7709]]}, "structure_after_r2scan": {"lattice_angstrom": [[11.81, 0.0, 0.0], [0.0, 11.81, 0.0], [0.0, 0.0, 32.026]], "sites_fractional": [["In", 0.982, 0.9606, 0.4596], ["In", 0.2772, 0.2564, 0.4735], ["In", 0.0439, 0.5055, 0.461], ["In", 0.2636, 0.7463, 0.4671], ["In", 0.4862, 0.9872, 0.458], ["In", 0.7411, 0.1766, 0.4786], ["In", 0.5247, 0.4753, 0.4571], ["In", 0.7557, 0.763, 0.451], ["P", 0.1383, 0.3599, 0.4172], ["P", 0.3715, 0.1297, 0.4161], ["P", 0.1292, 0.8579, 0.4154], ["P", 0.3897, 0.6205, 0.4191], ["P", 0.6452, 0.3434, 0.4163], ["P", 0.8777, 0.1169, 0.4195], ["P", 0.6187, 0.878, 0.408], ["P", 0.8831, 0.6157, 0.4171], ["In", 0.9984, 0.249, 0.3709], ["In", 0.247, 0.9988, 0.3709], ["In", 0.998, 0.7459, 0.3681], ["In", 0.2541, 0.5008, 0.3712], ["In", 0.5004, 0.2492, 0.3694], ["In", 0.7519, 0.0049, 0.3683], ["In", 0.4962, 0.7454, 0.3674], ["In", 0.7473, 0.4922, 0.3709], ["P", 0.125, 0.125, 0.3227], ["P", 0.375, 0.375, 0.3227], ["P", 0.125, 0.625, 0.3227], ["P", 0.375, 0.875, 0.3227], ["P", 0.625, 0.125, 0.3227], ["P", 0.875, 0.375, 0.3227], ["P", 0.625, 0.625, 0.3227], ["P", 0.875, 0.875, 0.3227], ["In", 0.0, 0.0, 0.2766], ["In", 0.25, 0.25, 0.2766], ["In", 0.0, 0.5, 0.2766], ["In", 0.25, 0.75, 0.2766], ["In", 0.5, 0.0, 0.2766], ["In", 0.75, 0.25, 0.2766], ["In", 0.5, 0.5, 0.2766], ["In", 0.75, 0.75, 0.2766], ["P", 0.125, 0.375, 0.2305], ["P", 0.375, 0.125, 0.2305], ["P", 0.125, 0.875, 0.2305], ["P", 0.375, 0.625, 0.2305], ["P", 0.625, 0.375, 0.2305], ["P", 0.875, 0.125, 0.2305], ["P", 0.625, 0.875, 0.2305], ["P", 0.875, 0.625, 0.2305], ["In", 0.0, 0.25, 0.1844], ["In", 0.25, 0.0, 0.1844], ["In", 0.0, 0.75, 0.1844], ["In", 0.25, 0.5, 0.1844], ["In", 0.5, 0.25, 0.1844], ["In", 0.75, 0.0, 0.1844], ["In", 0.5, 0.75, 0.1844], ["In", 0.75, 0.5, 0.1844], ["P", 0.125, 0.125, 0.1383], ["P", 0.375, 0.375, 0.1383], ["P", 0.125, 0.625, 0.1383], ["P", 0.375, 0.875, 0.1383], ["P", 0.625, 0.125, 0.1383], ["P", 0.875, 0.375, 0.1383], ["P", 0.625, 0.625, 0.1383], ["P", 0.875, 0.875, 0.1383], ["In", 0.9957, 0.0074, 0.0934], ["In", 0.2478, 0.2589, 0.0894], ["In", 0.0059, 0.4957, 0.0911], ["In", 0.2543, 0.7505, 0.0898], ["In", 0.4912, 0.0051, 0.0926], ["In", 0.7469, 0.2533, 0.0933], ["In", 0.4917, 0.5023, 0.0892], ["In", 0.7455, 0.7534, 0.0946], ["P", 0.1339, 0.3904, 0.0375], ["P", 0.3603, 0.1219, 0.042], ["P", 0.131, 0.8917, 0.0476], ["P", 0.3778, 0.632, 0.0363], ["P", 0.6237, 0.3759, 0.0429], ["P", 0.8644, 0.125, 0.0483], ["P", 0.6202, 0.8785, 0.05], ["P", 0.8682, 0.6212, 0.051], ["In", 0.9873, 0.2549, 0.0042], ["In", 0.2143, 0.0202, 0.9885], ["In", 0.9823, 0.7695, 0.0154], ["In", 0.2151, 0.5624, 0.9856], ["In", 0.5241, 0.2147, 0.0049], ["In", 0.7466, 0.9859, 0.9985], ["In", 0.5432, 0.7399, 0.9949], ["In", 0.7553, 0.505, 0.9983], ["O", 0.8742, 0.8615, 0.9755], ["O", 0.8115, 0.9226, 0.5898], ["O", 0.2453, 0.9296, 0.7412], ["O", 0.7856, 0.2644, 0.7468], ["O", 0.8145, 0.187, 0.6326], ["O", 0.2081, 0.6914, 0.7472], ["O", 0.9097, 0.3151, 0.8119], ["O", 0.7059, 0.4301, 0.9415], ["O", 0.3487, 0.0214, 0.9438], ["O", 0.7188, 0.717, 0.7294], ["Zr", 0.7401, 0.3544, 0.8008], ["Zr", 0.9364, 0.1692, 0.843], ["O", 0.3055, 0.1486, 0.6304], ["O", 0.5769, 0.2758, 0.895], ["Zr", 0.8977, 0.0398, 0.6739], ["O", 0.6554, 0.5412, 0.4978], ["O", 0.7382, 0.3217, 0.5179], ["O", 0.3116, 0.9009, 0.5854], ["Zr", 0.2274, 0.989, 0.6314], ["Tm", 0.4375, 0.314, 0.7382], ["Tm", 0.4455, 0.5259, 0.8116], ["O", 0.8253, 0.0896, 0.9537], ["O", 0.4635, 0.8588, 0.785], ["O", 0.872, 0.7381, 0.8052], ["O", 0.0818, 0.4047, 0.7318], ["O", 0.3295, 0.1757, 0.7597], ["O", 0.3711, 0.9158, 0.6648], ["O", 0.5664, 0.1418, 0.6068], ["Zr", 0.5734, 0.8822, 0.8357], ["O", 0.7697, 0.4597, 0.8602], ["O", 0.1858, 0.3521, 0.8485], ["Tm", 0.4487, 0.7919, 0.6204], ["Zr", 0.5855, 0.6638, 0.5391], ["O", 0.8525, 0.6206, 0.9112], ["O", 0.1575, 0.8359, 0.6626], ["Tm", 0.8649, 0.8226, 0.7459], ["O", 0.832, 0.4039, 0.5892], ["O", 0.5261, 0.0611, 0.8112], ["O", 0.1611, 0.7944, 0.5214], ["Zr", 0.2327, 0.4984, 0.6354], ["O", 0.0672, 0.1187, 0.9713], ["O", 0.9537, 0.5444, 0.5173], ["O", 0.9919, 0.7214, 0.5909], ["O", 0.6424, 0.4941, 0.6934], ["O", 0.8601, 0.8596, 0.6762], ["O", 0.8617, 0.2588, 0.8969], ["Tm", 0.7094, 0.2674, 0.6847], ["Zr", 0.0874, 0.5662, 0.7359], ["O", 0.584, 0.4148, 0.828], ["O", 0.8441, 0.8798, 0.488], ["Zr", 0.6087, 0.4456, 0.891], ["O", 0.0483, 0.8784, 0.8045], ["O", 0.8118, 0.501, 0.7737], ["O", 0.7094, 0.201, 0.8351], ["O", 0.5187, 0.0144, 0.7299], ["Zr", 0.1605, 0.5097, 0.8637], ["O", 0.3379, 0.6572, 0.6512], ["O", 0.0048, 0.2197, 0.584], ["O", 0.0674, 0.09, 0.878], ["O", 0.8022, 0.1023, 0.5375], ["Zr", 0.2998, 0.4796, 0.5329], ["Tm", 0.5792, 0.8361, 0.7311], ["O", 0.8804, 0.059, 0.7997], ["O", 0.7224, 0.0793, 0.6987], ["O", 0.0195, 0.0044, 0.6354], ["Zr", 0.7173, 0.1473, 0.9061], ["O", 0.9477, 0.8499, 0.8998], ["O", 0.9793, 0.9853, 0.7277], ["O", 0.1208, 0.5908, 0.6717], ["O", 0.3875, 0.3401, 0.8082], ["O", 0.4445, 0.7791, 0.9418], ["O", 0.5233, 0.2331, 0.686], ["O", 0.3609, 0.1645, 0.8604], ["O", 0.396, 0.3921, 0.4898], ["Zr", 0.7884, 0.5687, 0.7159], ["O", 0.7172, 0.8207, 0.8721], ["Zr", 0.5158, 0.2269, 0.8355], ["Tm", 0.1897, 0.2374, 0.5768], ["Tm", 0.7125, 0.2248, 0.5797], ["O", 0.1185, 0.3717, 0.6292], ["O", 0.1845, 0.5826, 0.4924], ["Tm", 0.8652, 0.8946, 0.8387], ["O", 0.1867, 0.3503, 0.5219], ["O", 0.908, 0.3981, 0.9764], ["O", 0.4328, 0.9018, 0.8755], ["Tm", 0.6904, 0.0956, 0.7699], ["Zr", 0.7967, 0.4751, 0.5318], ["O", 0.5972, 0.1061, 0.9626], ["O", 0.6458, 0.8773, 0.9549], ["Zr", 0.7139, 0.5042, 0.6285], ["O", 0.0614, 0.0054, 0.5135], ["Zr", 0.78, 0.7642, 0.9283], ["O", 0.3729, 0.4299, 0.6697], ["O", 0.4492, 0.7225, 0.7132], ["O", 0.0855, 0.172, 0.79], ["O", 0.7218, 0.5917, 0.5714], ["Zr", 0.9542, 0.3102, 0.6337], ["O", 0.1555, 0.052, 0.5798], ["O", 0.8343, 0.4119, 0.672], ["O", 0.2939, 0.6086, 0.8362], ["O", 0.0052, 0.4655, 0.8809], ["O", 0.512, 0.7125, 0.8423], ["Zr", 0.2522, 0.2229, 0.8173], ["Zr", 0.4759, 0.5684, 0.6863], ["Tm", 0.7108, 0.9323, 0.5336], ["O", 0.1954, 0.5724, 0.5783], ["O", 0.2356, 0.8063, 0.875], ["Zr", 0.3928, 0.707, 0.8864], ["Tm", 0.1658, 0.7352, 0.8129], ["Zr", 0.9747, 0.0191, 0.927], ["O", 0.2291, 0.5919, 0.9188], ["O", 0.5935, 0.8694, 0.6611], ["Tm", 0.9611, 0.0427, 0.5703], ["O", 0.133, 0.9258, 0.9355], ["O", 0.9487, 0.6644, 0.7225], ["Tm", 0.4484, 0.2805, 0.6263], ["Tm", 0.0004, 0.7367, 0.6555], ["O", 0.6372, 0.7786, 0.4989], ["O", 0.0883, 0.6855, 0.9725], ["O", 0.2812, 0.1325, 0.5204], ["O", 0.9721, 0.2049, 0.686], ["O", 0.3516, 0.8991, 0.4873], ["Zr", 0.2313, 0.9689, 0.5305], ["Zr", 0.1043, 0.0028, 0.7711], ["O", 0.6115, 0.0235, 0.8851], ["O", 0.4559, 0.4984, 0.7466], ["O", 0.0796, 0.5642, 0.8009], ["O", 0.5821, 0.2567, 0.7731], ["O", 0.3279, 0.3872, 0.5877], ["Zr", 0.5075, 0.9591, 0.9308], ["O", 0.471, 0.5419, 0.8909], ["O", 0.6847, 0.6572, 0.9704], ["O", 0.2461, 0.0265, 0.8151], ["Tm", 0.9748, 0.2738, 0.7485], ["O", 0.0609, 0.6733, 0.8638], ["Tm", 0.5428, 0.0461, 0.6648], ["Zr", 0.0995, 0.7602, 0.9149], ["Tm", 0.2582, 0.9958, 0.883], ["O", 0.5943, 0.8076, 0.5774], ["Zr", 0.8726, 0.4238, 0.9148], ["Zr", 0.2817, 0.7855, 0.7003], ["Zr", 0.0799, 0.6618, 0.5459], ["Tm", 0.734, 0.7961, 0.6285], ["O", 0.6131, 0.0572, 0.4949], ["O", 0.8489, 0.0466, 0.8795], ["O", 0.6211, 0.3599, 0.6199], ["O", 0.427, 0.6073, 0.5372], ["O", 0.5684, 0.6259, 0.6336], ["O", 0.7018, 0.9075, 0.7852], ["Tm", 0.9041, 0.5829, 0.834], ["O", 0.8155, 0.6356, 0.6529], ["Zr", 0.3892, 0.0098, 0.7714]]}, "definitions": "The barrier for holes is the channel's valence edge less the insulator's, and that for electrons is the insulator's conduction edge less the channel's. By our own rule, the glass's valence edge passes over one filled level for every 20 anions, which in oxides usually puts it 0.2 to 0.7 eV under the highest, and with nitrogen can put it further. Its conduction edge passes over up to as many empty levels that are spread over fewer than ten atoms.", "run_times": ["r²SCAN and HSE06 on the channel's crystal in our DFT code (8 atoms): 28 s on 16 vCPUs (AMD EPYC).", "melt, quench and vibrations of the glass with PET-MAD, 6 runs (98 atoms): 2,028 to 2,115 s each on 4 vCPUs (AMD EPYC).", "r²SCAN relaxation of the glass in our DFT code, 6 runs (98 atoms): 185 to 569 s each on 16 vCPUs (AMD EPYC, Intel Xeon).", "levels of the glass in our DFT code, once with HSE06 and twice with dielectric-dependent PBE0, 6 runs (98 atoms): 231 to 616 s each on 16 vCPUs (AMD EPYC, Intel Xeon).", "melt and quench of the insulator on the channel with PET-MAD, 10 runs (240 atoms): 1,136 to 1,668 s each on 16 vCPUs (AMD EPYC).", "r²SCAN relaxation of the stack in our DFT code, 10 runs (240 atoms): 244 to 1,246 s each on 16 vCPUs (AMD EPYC, Intel Xeon)."]}